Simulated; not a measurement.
{"material": "amorphous SiO₂/largely crystalline HfO₂ with an oxide layer of C, at 3.6×10¹⁴ cations/cm²", "family": "thinner and thicker dipole layers between amorphous silica and largely crystalline hafnia", "design": {"dopant": "C", "codopant": null, "share": 50, "cations": 4}, "added_cations_1e14_per_cm2": {"C": 3.63}, "method": "Learned potentials made this structure. NEP89 quenched the two films, and PET-MAD relaxed them, and then, with every mass set to 25 u, melted the middle of the stack at 5000 K, held it at 3200 K for 4.5 ps, cooled it to 1400 K in 9 ps and then to 100 K, and relaxed it. r²SCAN at 500 eV (PAW, Γ point, dipole correction) then relaxed it for up to 12 steps, towards 0.12 eV/Å. Atoms tagged 0 stayed where the potentials put them, and those tagged 2 moved as one body. The undoped stacks' and crystalline oxides' values were calculated beforehand in the DFT code, with the same PAW files. A threshold shift is the vacuum step of a blank, which is the same stack with a layer of HfO₂, less this stack's. In trials with C alone, at eight cations a cell, no chain of bonds joined the silica to the hafnia in 12 of 16 cells. The shift of such a cell is that of two separate faces with the oxide between them, and not of a bonded gate stack. About half of the carbon was free CO₂. The blank's layer has as many cations as this one. What HSE06 adds to the blank is taken from a blank with eight. No cell was tested for whether bonds still join the silica to the hafnia.", "check_against_measurements": "At this dose the method failed its check. With La, Al and Y, mean shifts from the blank were 0.165 V off, where predicting no shift gives 0.166, though the three came out in the measured order. From the stack with no layer, which wasn't the check's zero, they were 0.05 V off. The measured values were interpolated or scaled from other doses, and the other elements and quantities are unchecked at this one. No measured shift was compared for C.", "limits": "There is no silicon channel, gate metal or fixed charge, and the layer was put at the interface by hand. The potentials have no explicit long-range electrostatics. PET-MAD's energies favour large dipoles more than r²SCAN's do, so it probably exaggerates differences between layers. The slab's free faces can set its gap. The melt's height is fixed by an assumed volume for each oxide, which the added thickness mostly repeats.", "note": "This is one small glass. Its step scatters from glass to glass by 0.6 to 1.2 V, depending on the layer, so only the mean of many is a prediction. A state's shares are as the DFT code divides it among the atoms, and another division would give other shares.", "zero_of_the_shifts": "The blank only adds HfO₂ to HfO₂, which should shift nothing, yet its vacuum step lies 0.21 ± 0.05 V from that of the stack with no layer, for an unknown cause. So the zero of these shifts is unsure by about that much, and those from the blank were mostly more negative than the measured ones.", "r2SCAN": {"vacuum_step_hafnia_less_silica_eV": -0.99, "slab_gap_eV": 4.231, "highest_filled_state_shares": {"O": 0.94, "Si": 0.01, "Hf": 0.01, "C": 0.04}, "lowest_empty_state_shares": {"O": 0.41, "Si": 0.0, "Hf": 0.58, "C": 0.0}, "threshold_shift_V": 0.067, "largest_force_left_eV_per_angstrom": 0.093, "dopants": {"C": {"effective_coordination_number": 2.17, "oxygen_bond_angstrom": 1.187, "share_of_its_oxygens_on_Si": 0.11, "share_of_its_oxygens_on_Hf": 0.33}}, "Si_O_Si_bridges": 43, "oxygens_on_one_Si": 10, "O_O_bonds": 0}, "structure_from_the_learned_potentials": {"cell_angstrom": [10.5, 10.5, 29.0], "elements": "O O Si Si Si O O O Si O O Si O O Si O Si O Si Si O O O O O Si O Si O O O O Si O Si Si O O Si O O O O Si O O O O O O Si O O Si O O O O O O Si O Si O Si Si O O O Si Si O O O O O O O Hf O O Hf O Hf O Hf Hf O Hf O Hf Hf O O Hf O O O Hf O O O O O O Hf O O Hf O O Hf O O Hf O Hf O Hf O Hf Hf Hf O Hf O Hf O O O Hf O O O O O O O O O Hf O O Hf C C O O O O O C O C O O", "tags": "111000111001100110111010000111100000001000100111101011110011111010111000221111211121221112211211222122211221112111112111122122111212121122111112111111111111", "positions_angstrom": [[5.675, 10.106, 11.391], [9.676, 3.715, 10.796], [0.828, 6.582, 11.24], [5.177, 0.056, 7.059], [10.236, 8.836, 7.445], [8.065, 0.122, 8.758], [5.783, 5.255, 13.032], [3.764, 8.983, 10.085], [5.828, 2.953, 16.418], [1.141, 4.42, 7.839], [4.697, 5.555, 5.879], [10.122, 4.165, 12.343], [9.66, 0.921, 10.664], [2.021, 5.082, 5.474], [1.091, 3.98, 6.272], [1.885, 7.731, 11.662], [5.778, 9.03, 15.499], [6.965, 6.523, 7.022], [9.116, 10.134, 9.853], [4.813, 4.772, 9.672], [1.128, 6.25, 9.687], [5.476, 10.496, 8.622], [8.093, 6.887, 9.398], [4.266, 1.364, 6.66], [8.49, 2.088, 7.03], [3.159, 6.142, 6.004], [2.283, 10.496, 5.689], [4.768, 10.3, 10.045], [0.818, 5.287, 12.243], [1.377, 2.309, 10.293], [5.208, 6.085, 10.538], [9.384, 10.019, 6.649], [2.674, 8.983, 6.202], [4.204, 9.258, 6.78], [2.622, 1.268, 6.672], [8.585, 3.684, 6.686], [8.774, 4.814, 7.866], [2.877, 6.382, 7.592], [2.254, 1.05, 9.84], [6.706, 0.15, 6.453], [2.934, 7.616, 5.32], [1.292, 8.655, 7.034], [1.63, 10.257, 10.644], [8.154, 0.487, 7.18], [1.854, 2.555, 6.094], [8.356, 9.146, 10.87], [3.214, 4.682, 9.51], [4.647, 1.895, 16.75], [6.864, 2.577, 11.82], [9.471, 7.399, 7.252], [4.962, 9.374, 12.682], [7.084, 4.106, 6.095], [4.967, 7.757, 12.559], [10.44, 2.269, 11.028], [6.427, 2.825, 14.922], [6.193, 7.478, 15.164], [10.009, 3.853, 5.839], [5.543, 4.683, 8.242], [5.624, 9.83, 14.078], [9.844, 7.136, 11.386], [8.399, 7.534, 10.839], [3.359, 9.709, 12.583], [2.607, 9.11, 11.254], [2.164, 1.002, 8.232], [5.79, 6.504, 12.0], [2.068, 5.464, 8.655], [0.186, 2.624, 12.636], [3.817, 1.117, 10.251], [9.498, 8.539, 16.349], [8.352, 6.4, 7.885], [6.032, 5.204, 6.769], [10.206, 9.215, 9.026], [9.36, 3.31, 22.035], [1.854, 10.17, 21.416], [2.218, 3.34, 17.858], [0.491, 7.398, 15.004], [7.518, 7.14, 18.116], [10.174, 5.143, 20.123], [3.296, 8.571, 21.865], [2.658, 5.183, 15.712], [4.986, 6.521, 18.101], [8.058, 9.343, 18.083], [9.938, 8.654, 23.68], [5.812, 3.79, 20.61], [1.884, 1.575, 23.341], [3.065, 1.534, 21.678], [6.376, 6.175, 16.572], [5.016, 5.729, 20.78], [8.894, 5.206, 18.207], [4.113, 3.352, 21.831], [8.671, 1.391, 21.83], [0.577, 0.002, 19.653], [0.599, 4.362, 15.054], [6.795, 4.726, 22.575], [5.947, 10.33, 20.601], [4.612, 3.672, 19.002], [9.75, 7.004, 21.794], [7.197, 7.717, 23.606], [5.922, 6.59, 22.654], [1.936, 1.741, 19.876], [9.865, 10.145, 21.54], [1.489, 3.526, 21.541], [1.965, 8.622, 23.495], [7.094, 2.086, 20.686], [4.356, 8.977, 16.271], [0.611, 6.897, 23.255], [1.708, 6.786, 21.556], [4.524, 1.224, 19.951], [6.11, 7.294, 19.69], [2.368, 5.083, 19.725], [1.877, 5.001, 23.564], [3.466, 1.718, 18.332], [9.77, 3.372, 18.153], [9.486, 0.303, 18.161], [8.277, 1.956, 18.725], [5.236, 9.036, 19.006], [8.704, 5.214, 21.796], [8.017, 5.193, 16.403], [0.855, 3.511, 19.511], [2.888, 8.159, 19.96], [1.076, 6.877, 19.447], [3.008, 5.147, 21.856], [0.496, 3.359, 23.235], [0.138, 8.635, 19.298], [8.367, 8.513, 22.201], [9.88, 1.394, 23.523], [3.497, 8.648, 18.029], [7.541, 4.607, 19.777], [9.875, 1.753, 20.163], [7.364, 10.307, 22.199], [3.49, 5.032, 17.947], [9.901, 5.184, 23.576], [5.262, 3.528, 10.643], [5.381, 8.362, 21.418], [7.416, 6.798, 21.227], [2.412, 10.378, 18.221], [3.926, 6.737, 22.916], [4.292, 10.494, 22.103], [7.004, 0.414, 18.81], [7.598, 8.892, 20.056], [7.016, 3.795, 13.357], [6.961, 9.59, 16.45], [7.331, 6.953, 11.874], [0.672, 10.244, 23.129], [10.254, 7.943, 15.696], [6.404, 2.807, 10.595], [3.314, 2.304, 13.782], [2.451, 6.893, 17.826], [7.053, 2.828, 17.467], [5.148, 4.492, 16.496], [6.914, 2.427, 9.586], [2.656, 1.569, 14.391], [10.455, 6.268, 17.87], [1.616, 4.779, 15.372], [2.002, 0.86, 15.033], [8.851, 4.511, 13.259]]}, "structure_after_r2SCAN": {"cell_angstrom": [10.5, 10.5, 29.0], "elements": "O O Si Si Si O O O Si O O Si O O Si O Si O Si Si O O O O O Si O Si O O O O Si O Si Si O O Si O O O O Si O O O O O O Si O O Si O O O O O O Si O Si O Si Si O O O Si Si O O O O O O O Hf O O Hf O Hf O Hf Hf O Hf O Hf Hf O O Hf O O O Hf O O O O O O Hf O O Hf O O Hf O O Hf O Hf O Hf O Hf Hf Hf O Hf O Hf O O O Hf O O O O O O O O O Hf O O Hf C C O O O O O C O C O O", "tags": "111000111001100110111010000111100000001000100111101011110011111010111000221111211121221112211211222122211221112111112111122122111212121122111112111111111111", "positions_angstrom": [[5.685, 10.177, 11.383], [9.686, 3.745, 10.8], [0.854, 6.596, 11.244], [5.177, 0.056, 7.059], [10.236, 8.836, 7.445], [8.065, 0.122, 8.758], [5.786, 5.318, 13.056], [3.774, 9.013, 10.098], [5.793, 3.163, 16.455], [1.141, 4.42, 7.839], [4.697, 5.555, 5.879], [10.146, 4.19, 12.344], [9.661, 0.935, 10.662], [2.021, 5.082, 5.474], [1.091, 3.98, 6.272], [1.903, 7.751, 11.671], [5.8, 9.212, 15.502], [6.965, 6.523, 7.022], [9.121, 10.143, 9.852], [4.817, 4.785, 9.677], [1.146, 6.266, 9.689], [5.476, 10.496, 8.622], [8.1, 6.89, 9.396], [4.266, 1.364, 6.66], [8.49, 2.088, 7.03], [3.159, 6.142, 6.004], [2.283, 10.496, 5.689], [4.768, 10.336, 10.045], [0.856, 5.298, 12.244], [1.364, 2.328, 10.276], [5.208, 6.1, 10.548], [9.384, 10.019, 6.649], [2.674, 8.983, 6.202], [4.204, 9.258, 6.78], [2.622, 1.268, 6.672], [8.585, 3.684, 6.686], [8.774, 4.814, 7.866], [2.877, 6.382, 7.592], [2.249, 1.069, 9.839], [6.706, 0.15, 6.453], [2.934, 7.616, 5.32], [1.292, 8.655, 7.034], [1.636, 10.277, 10.655], [8.154, 0.487, 7.18], [1.854, 2.555, 6.094], [8.37, 9.149, 10.872], [3.217, 4.686, 9.51], [4.609, 2.104, 16.768], [6.89, 2.678, 11.874], [9.471, 7.399, 7.252], [4.984, 9.448, 12.68], [7.084, 4.106, 6.095], [5.026, 7.833, 12.547], [10.434, 2.29, 11.024], [6.439, 2.979, 14.987], [6.187, 7.651, 15.169], [10.009, 3.853, 5.839], [5.543, 4.683, 8.242], [5.635, 9.964, 14.058], [9.865, 7.137, 11.381], [8.422, 7.537, 10.834], [3.373, 9.742, 12.589], [2.618, 9.135, 11.267], [2.164, 1.002, 8.232], [5.804, 6.547, 11.997], [2.068, 5.464, 8.655], [0.193, 2.642, 12.631], [3.812, 1.149, 10.241], [9.612, 8.736, 16.418], [8.352, 6.4, 7.885], [6.032, 5.204, 6.769], [10.206, 9.215, 9.026], [9.343, 3.539, 22.043], [1.837, 10.399, 21.424], [2.174, 3.559, 17.872], [0.482, 7.425, 15.086], [7.501, 7.338, 18.125], [10.152, 5.373, 20.136], [3.28, 8.8, 21.872], [2.526, 5.291, 15.725], [4.962, 6.724, 18.118], [8.067, 9.545, 18.099], [9.922, 8.883, 23.687], [5.784, 4.006, 20.599], [1.868, 1.804, 23.349], [3.049, 1.763, 21.686], [6.352, 6.373, 16.588], [4.997, 5.95, 20.796], [8.861, 5.435, 18.215], [4.097, 3.581, 21.838], [8.655, 1.62, 21.838], [0.57, 0.226, 19.656], [0.52, 4.235, 15.223], [6.779, 4.955, 22.583], [5.93, 10.541, 20.604], [4.555, 3.894, 19.012], [9.734, 7.233, 21.802], [7.181, 7.946, 23.614], [5.905, 6.819, 22.662], [1.924, 1.979, 19.893], [9.848, 10.374, 21.547], [1.473, 3.755, 21.549], [1.949, 8.851, 23.502], [7.104, 2.327, 20.664], [4.388, 9.196, 16.292], [0.594, 7.126, 23.262], [1.691, 7.015, 21.564], [4.526, 1.465, 19.969], [6.092, 7.499, 19.702], [2.345, 5.318, 19.724], [1.86, 5.23, 23.572], [3.444, 1.955, 18.358], [9.726, 3.598, 18.182], [9.486, 0.515, 18.176], [8.264, 2.161, 18.728], [5.231, 9.246, 19.01], [8.688, 5.443, 21.804], [7.986, 5.384, 16.414], [0.82, 3.735, 19.524], [2.885, 8.38, 19.965], [1.064, 7.101, 19.458], [2.992, 5.376, 21.863], [0.48, 3.588, 23.243], [0.126, 8.855, 19.316], [8.35, 8.742, 22.209], [9.864, 1.622, 23.531], [3.495, 8.868, 18.033], [7.501, 4.873, 19.791], [9.868, 1.975, 20.174], [7.348, 10.536, 22.207], [3.446, 5.263, 17.938], [9.884, 5.413, 23.584], [5.28, 3.54, 10.636], [5.365, 8.591, 21.425], [7.398, 7.033, 21.245], [2.414, 10.597, 18.251], [3.91, 6.966, 22.924], [4.276, 10.724, 22.11], [7.001, 0.612, 18.802], [7.586, 9.103, 20.063], [7.049, 3.896, 13.404], [7.005, 9.763, 16.433], [7.356, 6.948, 11.863], [0.656, 10.472, 23.137], [10.302, 8.04, 15.785], [6.444, 2.859, 10.634], [3.275, 2.331, 13.736], [2.435, 7.125, 17.814], [6.985, 3.073, 17.547], [5.105, 4.696, 16.497], [6.99, 2.455, 9.649], [2.649, 1.623, 14.409], [10.451, 6.462, 17.883], [1.508, 4.762, 15.479], [2.018, 0.938, 15.104], [8.896, 4.571, 13.272]]}, "run_times": ["melt and quench of 2 cells with the learned potential PET-MAD, 64 runs (156 atoms): 2,138 to 4,787 s each on 4 vCPUs (AMD EPYC, Intel Xeon).", "r²SCAN relaxation, 121 runs (156 atoms): 128 to 679 s each on 16 vCPUs (AMD EPYC, Intel Xeon).", "HSE06 single point, 3 runs (156 atoms): 426 to 552 s each on 16 vCPUs (AMD EPYC)."]}